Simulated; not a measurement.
{"what": "Modifying a surface, as before an etch: added O, on bare CoSi₂(111), ending in a Si–Co–Si trilayer", "coverage": "4 O atoms in the cell, which is 3.6 per nm², or 4/9 for each (1×1) cell of the unreconstructed face", "series": "The coverage changes, through 1, 4, 9, 14, 18 and 27 in the cell.", "method": "Plane-wave PAW DFT in our DFT code, with a smooth cutoff centred on 570 eV, a shifted 3×3 mesh, a dipole correction, and Gaussian smearing of 0.2 eV, extrapolated to zero. Slabs and gases were relaxed in r²SCAN+rVV10. RPBE and rev-vdW-DF2 are single points on the r²SCAN+rVV10 structures and lattice, and of those only rev-vdW-DF2 has dispersion. The cell keeps the untreated lattice, so a modified layer can be strained. Energies have no zero-point, thermal or spin–orbit terms, and none is a barrier. Each slab's energy had a search for lower electronic states, spin-polarised ones included. Each gas is the lowest of a few shapes, in each functional's own lowest spin, which needn't be the measured ground state.", "starting_surface": "Co₂₇Si₅₄, over 109.8 Å². The slab was cut from the bulk crystal, with 3 Si–Co–Si trilayers. The lowest is held at the bulk's places.", "search": "Basin hopping with short anneals, on the learned potentials PET-MAD-XS and PET-MAD-S (1.6), which have no spin, tried 4,577 structures, with the added atoms on the surface, in its bonds and beneath it. From the lowest, 400 more were tried on another learned potential. The lowest structures with other added elements were also tried here, first on a learned potential. The surface's own atoms could move, but none was added or lost. A structure didn't count if a molecule had come off, if two like added atoms had bonded, if one lay among the held atoms, or if it stood over 6 Å above the starting top. DFT calculated 19 of them and relaxed 7, with PET-MAD-S choosing the optimiser's steps. DFT ranked them without spin, apart from the few that had a search for lower states, and then tried 7 of the others again with spin. The lowest in this cell needn't be the real surface's form, nor one that it can reach.", "known_errors": "This surface's values haven't been checked against measurements. On elemental metals, r²SCAN+rVV10 overbound 14 measured adatoms by a mean 12% of their bonds (0.41 eV), and RPBE erred by 5%. Against nine measured enthalpies of reactions among main-group gases, the bare electronic energies were off by a mean 2% (0.16 eV) in r²SCAN+rVV10, 8% in RPBE, 5% in rev-vdW-DF2 and 2% in HSE06. Against four of tungsten's fluorides, which also lack spin–orbit coupling, r²SCAN+rVV10 overbound by a mean 7% (0.9 eV). Removal energies haven't been checked against measurements, and aren't etch rates. They can jump by several eV between coverages, with how well the hole heals. Of about 1,600 whose remaining atoms another calculation also reached, a fifth were over 10% lower with the rest in its lowest known form. RPBE's removal energies can be far below the others'. In one test each on Si, TiN and HfO₂, relaxing the slabs in RPBE at its own volume raised them by 1, 5 and 19% (up to 0.65 eV), which closed under a fifth of that difference. A second search, twice as hard and from another seed, ended over 0.05 eV a cell above or below the first in 3 of 78 plain overlayers, and in 33 of 76 rebuilt layers. Those 33 differed by a median 3% of the mean reaction energy (0.04 eV), and four by over 10%. On the same structures and one k-point, VASP differed from our DFT code by a mean 0.7% in both 173 reaction energies (0.01 eV) and 100 removal energies (0.03 eV). Lower structures can still have been missed. A rebuilt layer's shift of levels depends on the structure that its search ended in, which all the methods share. In 76 such layers a second search moved it by a mean 22% (0.24 eV) in r²SCAN+rVV10, and by up to 2 eV, with a change of sign. It moved 78 plain overlayers' shifts by a mean 4%, and seven of those by 0.05 to 0.5 eV. ", "lowest_structure_in_r²SCAN+rVV10": "Back bonds broken in the cell: 6. Added atoms that lie beneath a neighbour: 0. Atoms other than H, N, O, S and halogens that lie over 1.2 Å from the starting places that they best match: 1 Co (up to 2.4 Å) and 1 Si (up to 4.5 Å). New bonds among the surface's own atoms: 5 Co–Si.", "reaction_energies_eV (negative is downhill)": [{"reaction": "1/2 O₂(g) → O(surface)", "mean_from_the_starting_surface": {"r²SCAN+rVV10": -3.69, "RPBE": -3.12, "rev-vdW-DF2": -3.49}, "methods_on_its_sign": "they agree", "mean_from_1_to_4_in_the_cell": {"r²SCAN+rVV10": -4.01, "RPBE": -3.43, "rev-vdW-DF2": -3.79}}, {"reaction": "O(g) → O(surface)", "mean_from_the_starting_surface": {"r²SCAN+rVV10": -6.52, "RPBE": -6.01, "rev-vdW-DF2": -6.57}, "methods_on_its_sign": "they agree"}, {"reaction": "H₂O(g) → O(surface) + H₂(g)", "mean_from_the_starting_surface": {"r²SCAN+rVV10": -1.2, "RPBE": -0.76, "rev-vdW-DF2": -1.07}, "methods_on_its_sign": "they agree"}], "taking_off_an_atom": {"about": "The energy to take one atom of the surface into the gas, alone or with ligands from within 5 Å. PET-MAD-S ranked up to 12 unlike atoms that have enough within that reach, mostly with only their own and the nearest others, and DFT relaxed what the easiest of those left behind. That had no further search, so each value is an upper bound on its reaction's energy in this cell. A lone atom was taken from a modified site. Bonds and moves are net changes, since a like atom can drop into the hole. Only these products were tried.", "from_this_surface": [{"leaves_as": "CoO(g)", "its_unpaired_electrons_in_r²SCAN+rVV10": 3, "energy_eV": {"r²SCAN+rVV10": 8.38, "RPBE": 7.0, "rev-vdW-DF2": 8.12}, "methods_on_the_sign": "they agree", "bonds_cut": {"Co–Si": 7, "Si–O": 2}, "net_bonds_gained_by_the_rest": {"Si–Si": -1}, "its_ligands": "It had none of its 1 ligand, and took 1 from other atoms.", "atoms_tried": 8, "largest_move_of_the_rest_Å": 0.53}, {"leaves_as": "SiO(g)", "its_unpaired_electrons_in_r²SCAN+rVV10": 0, "energy_eV": {"r²SCAN+rVV10": 4.61, "RPBE": 3.41, "rev-vdW-DF2": 4.18}, "methods_on_the_sign": "they agree", "bonds_cut": {"Co–Si": 2, "Si–O": 1}, "net_bonds_gained_by_the_rest": {"Co–Si": 1, "Si–Si": 1}, "its_ligands": "It had 1 of its 1 ligand already.", "atoms_tried": 12, "largest_move_of_the_rest_Å": 0.92}], "from_the_starting_surface": [{"leaves_as": "Co(g)", "its_unpaired_electrons_in_r²SCAN+rVV10": 3, "energy_eV": {"r²SCAN+rVV10": 6.18, "RPBE": 5.77, "rev-vdW-DF2": 6.63}, "methods_on_the_sign": "they agree", "bonds_cut": {"Co–Si": 7}, "atoms_tried": 1, "largest_move_of_the_rest_Å": 0.15}]}, "the_modified_layer": {"about": "All in r²SCAN+rVV10, as means over each group. For the surface's own atoms, two numbers are the values before and after the modification. Bonds are judged by distance. A back bond joins two of the starting surface's atoms, other than H and terminal groups, and counts as broken once it's 25% longer or another atom has gone into it. ICOHP (more negative for a stronger covalent bond, and not a bond energy) and the bond order ICOBI come from our DFT code's own, still provisional projection, and compare only between bonds of the same elements. Bader's charges are left out where their basins are in doubt. Löwdin's depend on the projection, and show only trends.", "added_atoms": [{"atoms": "4 O, bonded to 2 Si", "height_over_those_Å": 0.83, "Bader_charge_e": -1.67, "Löwdin_charge_e": -0.76, "O–Si": {"length_Å": 1.659, "range_Å": [1.63, 1.7], "ICOHP_eV": -8.02, "ICOBI": 0.73}}], "lowest_and_highest_added_atom_over_the_starting_top_Å": [0.87, 1.67], "mean_distance_to_the_nearest_like_added_atom_Å": {"O": 2.65}, "the_surface's_atoms": [{"atoms": "3 Si, bonded to 1 O of the added atoms", "rise_Å": 0.1, "Bader_charge_e": [0.41, 1.16], "change_of_Löwdin_charge_e": 0.53, "back_bonds_an_atom": {"before": 3.0, "kept": 2.7, "broken": 0.3, "new": {"Si": 0.3}}, "kept_back_bonds": {"to": "Co", "length_Å": [2.264, 2.322], "ICOHP_eV": [-2.43, -2.22], "ICOBI": [0.439, 0.392]}}, {"atoms": "1 Si, bonded to 2 O of the added atoms", "rise_Å": 0.44, "Bader_charge_e": [0.41, 1.97], "change_of_Löwdin_charge_e": 1.04, "back_bonds_an_atom": {"before": 3.0, "kept": 2.0, "broken": 1.0}, "kept_back_bonds": {"to": "Co", "length_Å": [2.264, 2.366], "ICOHP_eV": [-2.43, -2.33], "ICOBI": [0.438, 0.397]}}, {"atoms": "1 Si, bonded to 3 O of the added atoms", "rise_Å": 1.14, "Bader_charge_e": [0.41, 2.82], "change_of_Löwdin_charge_e": 1.53, "back_bonds_an_atom": {"before": 3.0, "kept": 0.0, "broken": 3.0, "new": {"Co": 1.0}}}], "broken_back_bonds_in_the_cell": 6}, "levels_eV": {"work_function_before_and_after": {"r²SCAN+rVV10": [5.33, 5.4], "RPBE": [5.05, 5.14], "rev-vdW-DF2": [5.3, 5.43]}, "its_change": {"r²SCAN+rVV10": 0.07, "RPBE": 0.09, "rev-vdW-DF2": 0.13}}, "other_structures": {"others_that_r²SCAN+rVV10_relaxed_to_within_0.01_to_0.2_eV_a_cell": 0}, "structure": {"about": "Relaxed in r²SCAN+rVV10, in Cartesian Å, and without its 36 deepest atoms.", "cell": [[11.259, 0.0, 0.0], [-5.629, 9.75, 0.0], [0.0, 0.0, 27.0]], "added": ["O 5.62 4.80 11.26", "O 4.29 2.37 11.15", "O 6.96 2.42 11.10", "O 2.98 0.23 10.46"], "others": ["Si 5.59 3.25 10.73", "Si 3.24 1.80 10.02", "Si -3.75 8.90 9.77", "Si 5.77 5.58 9.75", "Si -1.79 5.39 9.68", "Si -0.02 2.20 9.65", "Si 1.88 5.37 9.59", "Si 3.79 8.71 9.55", "Si 7.56 2.24 9.54", "Co -3.61 6.77 9.08", "Co 0.04 6.55 8.96", "Co 0.02 0.01 8.93", "Co 3.81 6.52 8.92", "Co -1.84 3.29 8.92", "Co 1.91 3.18 8.91", "Co 1.84 9.74 8.87", "Co 5.74 3.50 8.49", "Si 7.66 4.55 8.26", "Si 3.70 4.40 8.25", "Si 9.37 1.08 8.17", "Si 0.03 4.38 8.16", "Si 5.65 7.61 8.15", "Si 5.78 1.20 8.15", "Si 1.92 7.57 8.14", "Si -1.79 7.57 8.11", "Si 1.62 1.15 8.01", "Co 3.76 2.01 7.57", "Si -3.73 6.57 6.70", "Si 0.03 6.51 6.65", "Si -1.87 3.26 6.64", "Si 3.76 6.49 6.63", "Si 1.80 3.32 6.60", "Si 1.87 9.74 6.60", "Si 5.59 9.74 6.60", "Si -1.89 9.69 6.50", "Si 5.68 3.18 6.28", "Co 7.49 4.38 5.94", "Co 3.76 4.25 5.92", "Co -1.86 7.58 5.87", "Co 5.64 7.57 5.86", "Co 9.36 1.08 5.86", "Co 1.91 1.13 5.85", "Co 1.89 7.58 5.85", "Co 5.56 1.05 5.85", "Co -0.02 4.37 5.84"]}, "run_times": ["r²SCAN+rVV10 relaxation of the starting surface in our DFT code, with other functionals' single points (81 atoms): 1,165 s on 16 vCPUs (AMD EPYC).", "r²SCAN+rVV10 relaxations of a gas in our DFT code, with other functionals' single points, 7 runs (1 to 3 atoms): 29 to 3,318 s each on 8 vCPUs (AMD EPYC).", "relaxations with the treatment undone, on the learned potential PET-MAD-S (1.6): 28 s on 32 vCPUs (Intel Xeon 6975P-C).", "r²SCAN+rVV10 relaxations of the surfaces that products leave behind, in our DFT code, with other functionals' single points, 2 runs (80 to 83 atoms): 651 to 8,685 s each on 32 vCPUs (Intel Xeon).", "basin hopping on the learned potentials PET-MAD-XS and PET-MAD-S (1.6), 2 runs (85 atoms): 685 to 692 s each on 16 vCPUs (AMD EPYC).", "random changes to structures, with no calculation, 2 runs: 6 to 7 s each on 4 vCPUs (AMD EPYC).", "relaxations with a learned potential, and not DFT, 4 runs (85 atoms): 1 to 24 s each on one shared H100.", "r²SCAN+rVV10 relaxations of a coverage's candidates in our DFT code, with other functionals' single points, 2 runs (85 atoms): 3,309 to 7,530 s each on 32 vCPUs (Intel Xeon)."]}